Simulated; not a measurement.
{"formula": "Sr4Cu3Ag", "space_group": "Pmm2", "property": "relaxed structure and formation energy", "method": {"name": "r²SCAN", "program": "dft", "known_error": "On alloys and other crystals with few anions or none in our tests, it missed measured formation enthalpies by 0.05 eV per atom and volumes by 1.5% on average. Its competing phases and elements may have used any of our builds. Put on one zero, their energies agreed within 0.13 meV per atom in nine of ten, but about one magnetic run in fifty ended in another state."}, "notes": ["A learned potential took the relaxation's first steps, and DFT finished it. No distortion of lower symmetry was looked for, except any that an order of spins or orbitals brings, so the crystal may be unstable against one.", "The hull is built from a list of measured and predicted phases of these elements, in the same method. Most of those were relaxed by a learned potential and then loosely by DFT, which in a few left the potential's cell as it was.", "In our tests the cohesive energies of 22 transition metals missed by 0.4 eV per atom on average, and a compound carries its elements' errors in proportion.", "The states at the Fermi level are averaged over about 0.1 eV.", "A label such as Sr1 counts that element's sites, in the structure's order.", "The formation energy is relative to fcc Sr (ferromagnetic in r²SCAN, unlike the real metal; the moments lower that metal by about 8 meV per Sr atom), fcc Cu and fcc Ag.", "Our list of phases has no other structure of this formula, so none was compared."], "structure": {"cell": {"a": 4.479, "b": 4.48, "c": 11.609}, "sites": [["Sr", "1a", 0, 0, 0], ["Sr", "1b", 0, 0.5, 0.4982], ["Sr", "1c", 0.5, 0, 0.7145], ["Sr", "1d", 0.5, 0.5, 0.2238], ["Cu", "1a", 0, 0, 0.3116], ["Cu", "1b", 0, 0.5, 0.7957], ["Cu", "1c", 0.5, 0, 0.4099], ["Ag", "1d", 0.5, 0.5, 0.919]], "relaxed_in": "r²SCAN", "before_relaxation": {"source": "a calculated one from the Alexandria database", "space_group": "Pmm2", "cell": {"a": 4.478, "b": 4.484, "c": 11.784}, "sites": [["Sr", "1a", 0, 0, 0], ["Sr", "1b", 0, 0.5, 0.4977], ["Sr", "1c", 0.5, 0, 0.7145], ["Sr", "1d", 0.5, 0.5, 0.223], ["Cu", "1a", 0, 0, 0.306], ["Cu", "1b", 0, 0.5, 0.7912], ["Cu", "1c", 0.5, 0, 0.4137], ["Ag", "1d", 0.5, 0.5, 0.9219]]}}, "values": {"formation_energy_eV_per_atom": -0.087, "energy_above_hull_meV_per_atom": 42, "cohesive_energy_eV_per_atom": 2.8, "band_gap_eV": 0.0, "states_at_fermi_level_per_eV_per_atom": 0.58, "unenhanced_sommerfeld_coefficient_mJ_per_K2_per_mol_of_atoms": 1.38, "density_g_per_cm3": 4.63, "volume_Å3_per_atom": 29.12, "magnetic_order": "none", "dimensions_of_bonding": 3, "is_polar": true, "nearest_neighbours_Å": {"Cu–Cu": 2.51, "Cu–Ag": 2.66, "Sr–Cu": 3.11, "Sr–Ag": 3.26}, "neighbours": {"Sr1": "3 Cu (2 at 3.26 and 1 at 3.62 Å), 4 Ag at 3.30 Å and 6 Sr (2 at 4.00 and 4 at 4.10 Å)", "Sr2": "7 Cu (2 at 3.12, 4 at 3.33 and 1 at 3.45 Å) and 6 Sr (2 at 3.89 and 4 at 4.04 Å)", "Sr3": "2 Ag at 3.26 Å, 5 Cu (4 at 3.30 and 1 at 3.54 Å) and 6 Sr (2 at 4.00 and 4 at 4.04 Å)", "Sr4": "6 Cu (2 at 3.11 and 4 at 3.33 Å), 1 Ag at 3.54 Å and 6 Sr (2 at 3.89 and 4 at 4.10 Å)", "Cu1 and Cu3": "2 Cu at 2.51 Å (126° apart) and 7 Sr at 3.11 to 3.62 Å", "Cu2": "2 Ag at 2.66 Å (115° apart) and 7 Sr (2 at 3.26, 4 at 3.30 and 1 at 3.45 Å)", "Ag": "2 Cu at 2.66 Å (115° apart) and 7 Sr (2 at 3.26, 4 at 3.30 and 1 at 3.54 Å)"}, "lowest_mixture_of_other_formulas": [{"formula": "SrCu", "space_group": "P6_3/mmc", "share_of_atoms": 0.75, "formation_energy_eV_per_atom": -0.076, "structure_is_from": "the Materials Project"}, {"formula": "SrAg", "space_group": "Pnma", "share_of_atoms": 0.25, "formation_energy_eV_per_atom": -0.289, "structure_is_from": "the Materials Project"}], "energy_above_that_mixture_meV_per_atom": 42}, "notes_on_the_results": {"notes": ["The relaxed crystal is itself among the listed phases, one from Alexandria.", "No lower state came from starting with parallel or opposed spins."]}, "run_times": {"relaxation_and_ground_state": ["The learned potential PET-MAD, first guess at the structure, which DFT may not use (8 atoms): 9 s on 4 vCPUs (Intel Xeon).", "r²SCAN single point, 13 runs (8 atoms): from 15 s (128 k-points, light settings) to 39 s (128 k-points, spin-polarised, light settings) on 4 vCPUs, summing to 7.3 min.", "r²SCAN relaxation (8 atoms, 196 k-points, 5 steps): 18 s on 16 vCPUs (AMD EPYC).", "r²SCAN single point with band energies (8 atoms, 196 k-points, bands at 186 k-points): 20 s on 16 vCPUs (AMD EPYC).", "Together these used 40 vCPU-minutes."]}}